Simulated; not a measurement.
{"formula": "La4RhZn3", "space_group": "P4/mmm", "property": "relaxed structure and formation energy", "method": {"name": "r²SCAN", "program": "dft", "known_error": "On alloys and other crystals with few anions or none in our tests, it missed measured formation enthalpies by 0.05 eV per atom and volumes by 1.5% on average. Its competing phases and elements may have used any of our builds. Put on one zero, their energies agreed within 0.13 meV per atom in nine of ten, but about one magnetic run in fifty ended in another state."}, "notes": ["A learned potential took the relaxation's first steps, and DFT finished it. No distortion of lower symmetry was looked for, except any that an order of spins or orbitals brings, so the crystal may be unstable against one.", "The hull is built from a list of measured and predicted phases of these elements, in the same method. Most of those were relaxed by a learned potential and then loosely by DFT, which in a few left the potential's cell as it was.", "In our tests the cohesive energies of 22 transition metals missed by 0.4 eV per atom on average, and a compound carries its elements' errors in proportion.", "The states at the Fermi level are averaged over about 0.1 eV.", "A label such as La1 counts that element's sites, in the structure's order.", "The formation energy is relative to double hcp La, fcc Rh and hcp Zn.", "Our list of phases has no other structure of this formula, so none was compared."], "structure": {"cell": {"a": 3.721, "c": 14.784}, "sites": [["La", "2g", 0, 0, 0.1121], ["La", "2g", 0, 0, 0.3729], ["Rh", "1c", 0.5, 0.5, 0], ["Zn", "1d", 0.5, 0.5, 0.5], ["Zn", "2h", 0.5, 0.5, 0.2467]], "relaxed_in": "r²SCAN", "before_relaxation": {"source": "a calculated one from the Alexandria database", "space_group": "P4/mmm", "cell": {"a": 3.729, "c": 14.81}, "sites": [["La", "2g", 0, 0, 0.1125], ["La", "2g", 0, 0, 0.3732], ["Rh", "1c", 0.5, 0.5, 0], ["Zn", "1d", 0.5, 0.5, 0.5], ["Zn", "2h", 0.5, 0.5, 0.2472]]}}, "values": {"formation_energy_eV_per_atom": -0.414, "energy_above_hull_meV_per_atom": 51, "cohesive_energy_eV_per_atom": 3.61, "band_gap_eV": 0.0, "states_at_fermi_level_per_eV_per_atom": 0.98, "unenhanced_sommerfeld_coefficient_mJ_per_K2_per_mol_of_atoms": 2.31, "density_g_per_cm3": 6.93, "volume_Å3_per_atom": 25.59, "magnetic_order": "none", "dimensions_of_bonding": 3, "is_polar": false, "nearest_neighbours_Å": {"La–Rh": 3.11, "La–Zn": 3.23}, "neighbours": {"La1": "4 Rh at 3.11 Å, 4 Zn at 3.30 Å and 6 La (1 at 3.32, 4 at 3.72 and 1 at 3.85 Å)", "La2": "8 Zn at 3.23 Å and 6 La (4 at 3.72, 1 at 3.76 and 1 at 3.85 Å)", "Rh": "8 La at 3.11 Å [cube]", "Zn1": "8 La at 3.23 Å [cube]", "Zn2": "8 La (4 at 3.23 and 4 at 3.30 Å)"}, "shortest_distances_of_other_pairs_Å": {"Rh–Zn": 3.65, "Rh–Rh": 3.72, "Zn–Zn": 3.72}, "lowest_mixture_of_other_formulas": [{"formula": "LaZn2", "space_group": "Imma", "share_of_atoms": 0.5, "formation_energy_eV_per_atom": -0.4, "structure_is_from": "the Materials Project"}, {"formula": "La7Rh3", "space_group": "P6_3mc", "share_of_atoms": 0.417, "formation_energy_eV_per_atom": -0.572, "structure_is_from": "the Materials Project"}, {"formula": "LaZn", "space_group": "Pm-3m", "share_of_atoms": 0.083, "formation_energy_eV_per_atom": -0.329, "structure_is_from": "the Materials Project"}], "energy_above_that_mixture_meV_per_atom": 51}, "notes_on_the_results": {"notes": ["No lower state came from starting with parallel or opposed spins."]}, "run_times": {"relaxation_and_ground_state": ["The learned potential PET-MAD, first guess at the structure, which DFT may not use (8 atoms): 12 s on 4 vCPUs (AMD EPYC).", "r²SCAN single point, 16 runs: from 8 s (8 atoms, 196 k-points, light settings) to 78 s (16 atoms, 98 k-points, spin-polarised, light settings) on 4 vCPUs (AMD EPYC), summing to 7.3 min.", "r²SCAN single point, 2 runs (16 atoms, spin-polarised, light settings): 12 s (100 k-points) and 21 s (128 k-points) on 16 vCPUs (AMD EPYC).", "r²SCAN relaxation (8 atoms, 196 k-points, 5 steps): 16 s on 4 vCPUs (AMD EPYC).", "r²SCAN single point with band energies (8 atoms, 256 k-points, bands at 123 k-points): 9 s on 16 vCPUs (AMD EPYC).", "Together these used 42 vCPU-minutes."]}}